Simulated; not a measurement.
{"formula": "Zr2GaGe", "space_group": "P2_1/m", "property": "relaxed structure and formation energy", "method": {"name": "r²SCAN", "program": "dft", "known_error": "On alloys and other crystals with few anions or none in our tests, it missed measured formation enthalpies by 0.05 eV per atom and volumes by 1.5% on average. Its competing phases and elements may have used one too. Put on one zero, their energies agreed within 0.13 meV per atom in nine of ten, but about one magnetic run in fifty ended in another state."}, "notes": ["A learned potential took the relaxation's first steps, and DFT finished it. No distortion of lower symmetry was looked for, except any that an order of spins or orbitals brings, so the crystal may be unstable against one.", "The hull is built from a list of measured and predicted phases of these elements, in the same method. Most of those were relaxed by a learned potential and then loosely by DFT, which in a few left the potential's cell as it was.", "In our tests the cohesive energies of 22 transition metals missed by 0.4 eV per atom on average, and a compound carries its elements' errors in proportion.", "The states at the Fermi level are averaged over about 0.1 eV.", "A label such as Zr1 counts that element's sites, in the structure's order.", "The formation energy is relative to ω-Zr (lower in r²SCAN than its usual form), α-Ga and diamond Ge.", "Our list of phases has no other structure of this formula, so none was compared."], "structure": {"cell": {"a": 5.436, "b": 3.84, "c": 7.73, "beta": 110.17}, "sites": [["Zr", "2e", 0.2086, 0.25, 0.4271], ["Zr", "2e", 0.7168, 0.25, 0.9308], ["Ga", "2e", 0.6191, 0.25, 0.293], ["Ge", "2e", 0.1276, 0.25, 0.7924]], "relaxed_in": "r²SCAN", "before_relaxation": {"source": "a calculated one from the Alexandria database", "space_group": "P2_1/m", "cell": {"a": 5.461, "b": 3.87, "c": 7.749, "beta": 110.23}, "sites": [["Zr", "2e", 0.2066, 0.25, 0.4268], ["Zr", "2e", 0.7163, 0.25, 0.9309], ["Ga", "2e", 0.6171, 0.25, 0.2938], ["Ge", "2e", 0.1272, 0.25, 0.793]]}}, "values": {"formation_energy_eV_per_atom": -0.856, "energy_above_hull_meV_per_atom": 0, "cohesive_energy_eV_per_atom": 5.38, "band_gap_eV": 0.0, "states_at_fermi_level_per_eV_per_atom": 0.38, "unenhanced_sommerfeld_coefficient_mJ_per_K2_per_mol_of_atoms": 0.91, "density_g_per_cm3": 7.12, "volume_Å3_per_atom": 18.93, "magnetic_order": "none", "dimensions_of_bonding": 3, "is_polar": false, "nearest_neighbours_Å": {"Ga–Ge": 2.58, "Zr–Ga": 2.77, "Zr–Ge": 2.78}, "neighbours": {"Zr1": "4 Ga (1 at 2.77, 2 at 2.80 and 1 at 3.01 Å), 3 Ge (2 at 2.79 and 1 at 3.00 Å) and 6 Zr (2 at 3.44, 2 at 3.50 and 2 at 3.54 Å)", "Zr2": "4 Ge (2 at 2.78, 1 at 2.79 and 1 at 3.01 Å), 3 Ga (2 at 2.80 and 1 at 3.02 Å) and 6 Zr (2 at 3.47, 2 at 3.48 and 2 at 3.50 Å)", "Ga": "2 Ge at 2.58 Å and 7 Zr at 2.77 to 3.02 Å", "Ge": "2 Ga at 2.58 Å and 7 Zr at 2.78 to 3.01 Å"}, "shortest_distances_of_other_pairs_Å": {"Ga–Ga": 3.84, "Ge–Ge": 3.84}, "lowest_mixture_of_other_formulas": [{"formula": "Zr4Ga3Ge", "space_group": "Pmm2", "share_of_atoms": 0.5, "formation_energy_eV_per_atom": -0.791, "structure_is_by_analogy": true}, {"formula": "Zr4GaGe3", "space_group": "Pm", "share_of_atoms": 0.5, "formation_energy_eV_per_atom": -0.865, "structure_is_by_analogy": true}], "energy_above_that_mixture_meV_per_atom": -28}, "notes_on_the_results": {"notes": ["The relaxed crystal is itself among the listed phases, one from Alexandria.", "No lower state came from starting with parallel spins."]}, "run_times": {"relaxation_and_ground_state": ["The learned potential PET-MAD, first guess at the structure, which DFT may not use (8 atoms): 13 s on 4 vCPUs (Intel Xeon).", "r²SCAN single point, 4 runs (8 atoms): from 15 s (72 k-points, spin-polarised) to 22 s (240 k-points, spin-polarised, light settings) on 4 vCPUs (AMD EPYC), summing to 74 s.", "r²SCAN single point (8 atoms, 616 k-points): 10 s on 16 vCPUs (AMD EPYC).", "r²SCAN relaxation (8 atoms, 240 k-points, 5 steps): 12 s on 16 vCPUs (AMD EPYC).", "r²SCAN single point with band energies (8 atoms, 288 k-points, bands at 416 k-points): 13 s on 16 vCPUs (AMD EPYC).", "Together these used 15 vCPU-minutes."]}}